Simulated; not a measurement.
{"formula": "GaMo4Se8", "space_group": "F-43m", "property": "refractive index and optical absorption", "method": {"name": "r²SCAN by independent particles, moved to HSE06's gap, without excitons, local fields, phonons or spin–orbit coupling", "program": "dft", "known_error": "We have no test on magnets, and in our tests on 54 other crystals with direct gaps over 1.2 eV, it missed the refractive index measured below the gap by 3% on average."}, "notes": ["The onsets share the error of HSE06's gap. We have no test on such magnets, and in our tests on 44 magnetic insulators of 3d metals HSE06 missed the measured gap by 0.7 eV on average.", "Coordinates of k are in the reciprocal axes of the conventional cell.", "The remaining notes are on the crystal's structure and ground state.", "r²SCAN can choose the wrong magnetic order, or give one to a crystal that really has none."], "caution": "Some of these results are doubtful; see the notes after them.", "structure": {"cell": {"a": 10.252}, "sites": [["Ga", "4a", 0, 0, 0], ["Mo", "16e", 0.4007, 0.4007, 0.4007], ["Se", "16e", 0.1361, 0.1361, 0.1361], ["Se", "16e", 0.6352, 0.6352, 0.6352]], "relaxed_in": "r²SCAN", "starting_structure": "a measured one from the Crystallography Open Database"}, "values": {"refractive_index_at_long_wavelengths": 3.47, "electronic_permittivity": 12.0, "refractive_index_at_589_nm": 3.82, "abbe_number": null, "onset_of_direct_absorption_at_1_per_μm_eV": 1.13, "onset_above_band_gap_eV": 0.1, "onset_of_direct_absorption_at_10_per_μm_eV": 1.96, "direct_absorption_at_589_nm_per_μm": 4.2, "efficiency_of_an_ideal_solar_cell_0.5_μm_thick_by_direct_absorption_percent": 21.7}, "ground_state": {"method": "r²SCAN", "program": "dft", "energy_above_hull_meV_per_atom": 13, "magnetic_order": "ferromagnetic", "kind_of_order_is_decided_in_this_method": false}, "notes_on_the_results": {"notes": ["Every transition is moved up by 0.63 eV, which makes the least direct gap 1.13 eV, as in HSE06. The band gap in HSE06 is 1.04 eV, and without phonons nothing is absorbed between the two.", "The transition across r²SCAN's least direct gap, at a point near k = (0.83, 0.45, 0.18), is weak: its Kane energy 2|p|²/m is 0.01 eV, as a mean over polarisations. The first transition at that point whose mean Kane energy is 1 eV or more lies 2.38 eV higher.", "Up to 8 eV, the mean ε₂, smoothed by 0.1 eV, has peaks of 2.8 at 1.3 eV, 15 at 3.5 eV, 15 at 4.1 eV and 15 at 5.9 eV.", "Light of 589 nm lies above the direct gap, so the index there is the real part of a complex one, which we haven't tested and which can change fast with the wavelength. The mean index rises by 0.0932 from 656 to 486 nm, for an Abbe number of 30.4, which doesn't count, since the crystal absorbs at or near those wavelengths.", "The mean indices, the absorption, its onsets and the efficiency are from n and k averaged over the three principal polarisations, whose permittivities are the eigenvalues of the complex tensor. The electronic permittivity is the mean of those eigenvalues in the static limit, and so needn't be the mean index squared. At 589 nm the three polarisations have indices of 3.77, 3.77 and 3.90, and coefficients 4πk/λ of 5.1, 5.1 and 2.5 per μm. Where the polarisations differ much, a real film or powder can be far from their mean, depending on its grains' size and orientation.", "Sunlight (AM1.5G) offers 46.2 mA/cm² above the band gap of 1.04 eV, of which a film 500 nm thick on a mirror, with no reflection at its front, absorbs 31.9 by direct transitions. With only the radiative loss of a perfect absorber with that gap, a film's efficiency would be 21.7%. That is as uncertain as the absorption near the edge.", "The shift exceeds the gap that it corrects, so the strength of the absorption near the edge is uncertain. Where that absorption is strong, the index is uncertain too, even at long wavelengths. In a magnet one shift for all transitions is crude, and those within an ion's own shell, which colour many such crystals, are missing. Its magnetic order, with its orbitals, has less symmetry than the given structure, and so adds to any difference between polarisations. Domains, or warmth, would average that part out.", "The order of its spins splits polarisations that the given structure makes alike, so the spread of the onsets is unsure, and the birefringence may owe something to that order.", "HSE06 can hold up moments and open a false gap in a compound of a 4d or 5d metal that is really a metal, as many ruthenates and molybdates are.", "The remaining notes are on the crystal's structure and ground state.", "The magnetic order is undecided, since the lowest states are too close to rank with confidence.", "A distortion to a lower symmetry strains the crystal by up to 1.2% and shifts atoms by up to 0.06 Å, which is averaged out in the structure that is given.", "In r²SCAN, a gap as narrow as this crystal's is often half the real one, or less."]}, "run_times": {"this_property": ["HSE06 single point with band energies, 2 runs (13 atoms, 3×3×3 k-mesh, bands at 5 k-points, spin-polarised): 2.1 to 9.1 min each on 16 vCPUs.", "PBEsol+U single point (13 atoms, 2×2×2 k-mesh, spin-polarised): 44 s on 4 vCPUs (Intel Xeon).", "PBEsol+U single point (13 atoms, 2×2×2 k-mesh, spin-polarised): 11 s on 16 vCPUs (Intel Xeon).", "PBEsol+U search for the lowest filling of the orbitals (13 atoms, 2×2×2 k-mesh, spin-polarised, light settings): 1.8 min on 4 vCPUs (Intel Xeon).", "r²SCAN single point with independent-particle optics, 2 runs (13 atoms, 5×5×5 k-mesh, spin-polarised): 98 s (1 k-point for the optics, 39 empty bands) and 28 min (72 empty bands, k·p interpolation between the k-points) on 4 vCPUs (Intel Xeon).", "Together these used 5.2 vCPU-hours."]}}